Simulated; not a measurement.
{"formula": "Co2TiAl", "space_group": "Fm-3m", "property": "the formation energy and the cohesive energy", "method": {"name": "the RPA on formation and cohesion, starting from the crystal as relaxed in r²SCAN", "program": "VASP 6.6.1", "as_run": ["VASP calculated the energy by the RPA, with exact exchange, on r²SCAN's orbitals, for the structure that r²SCAN relaxed, and moved no atom."], "by_quantity": ["formation energy: RPA; from ferromagnetic hcp Co and hcp Ti", "cohesive energy: RPA"], "in_general": "Exact exchange plus correlation in the random-phase approximation (RPA), on r²SCAN's orbitals, for the relaxed crystal, its elements and most free atoms, without vibrations. It takes metals and magnets. In our tests it missed 41 measured formation enthalpies by 0.05 eV per atom on average, and r²SCAN by 0.07. Twelve light insulators' cohesive energies were 0.1 to 0.4 eV per atom below the measurements in Goldzak et al. (2022). VASP gives the exchange and correlation energies. In a second check, our DFT code repeats them for the crystal and most elements, but no free atom. Our own scripts combine and extrapolate runs with several cutoffs, k-meshes, boxes and frozen cores.", "caveats": ["In our two tests on magnetic alloys the RPA was no surer than r²SCAN: both came within 0.02 eV per atom of CoPt's measured formation enthalpy, and bound FePt about 0.1 too strongly.", "The error is judged from the changes with the k-mesh and from tests against a second program. The cohesive energy's error also has an allowance for the free atoms, which is largest, and partly a guess, for an open d shell. Both errors leave out the RPA's own error.", "The RPA's orbitals, r²SCAN's and not PBEsol's, were chosen here partly because they matched measured energies and volumes slightly better, in tests that may have included this crystal."]}, "notes": ["VASP calculated the energy by the RPA, with exact exchange, on r²SCAN's orbitals, for the structure that r²SCAN relaxed, and moved no atom.", "In our two tests on magnetic alloys the RPA was no surer than r²SCAN: both came within 0.02 eV per atom of CoPt's measured formation enthalpy, and bound FePt about 0.1 too strongly.", "The energy of Co₂TiAl is raised by an estimated 0.03 eV per atom, in step with its pure elements' when their magnetism is taken from PBEsol's orbitals, which give truer moments.", "Each code has its own such shift, which cancels in a formation energy as far as the atoms keep their elements' moments.", "The exact exchange has a correction for the frozen outer core of Al, from separate runs with and without those shells in the valence.", "The error is judged from the changes with the k-mesh and from tests against a second program. The cohesive energy's error also has an allowance for the free atoms, which is largest, and partly a guess, for an open d shell. Both errors leave out the RPA's own error. The calculations went as far as 48 k-points for Co₂TiAl, with reduced cutoffs on the finest mesh."], "values": {"formation_energy_by_the_RPA_in_eV_per_atom": "-0.48 (from ferromagnetic hcp Co and hcp Ti)", "cohesive_energy_by_the_RPA_in_eV_per_atom": 4.54}, "structure": {"cell": {"a": 5.82}, "sites": [["Co", "8c", 0.25, 0.25, 0.25], ["Ti", "4a", 0, 0, 0], ["Al", "4b", 0.5, 0.5, 0.5]], "relaxed_in": "r²SCAN", "starting_structure": "a calculated one from the Materials Project"}, "notes_on_the_results": {"notes": ["Formation energy by the RPA: −0.48 ± 0.05 eV per atom, from ferromagnetic hcp Co (space group P6_3/mmc), hcp Ti (space group P6_3/mmc) and fcc Al (space group Fm-3m), whose energies were found beforehand. r²SCAN makes the moments of metallic Co too large, so the magnetic part of its energy is the RPA's on PBEsol's orbitals, which in VASP raises the metal's energy by 0.09 eV for each Co atom. Solid Co, Ti and Al are as r²SCAN+rVV10 relaxed them.", "r²SCAN itself gives a formation energy of −0.604 eV per atom, from ferromagnetic fcc Co (space group Fm-3m, lower in r²SCAN than its usual form) and ω-Ti (space group P6/mmm, lower in r²SCAN than its usual form). From the RPA's forms of the elements it would give about −0.62.", "Cohesive energy by the RPA: 4.54 ± 0.34 eV per atom, from free atoms, without zero-point motion. For comparison, it gives 4.2 ± 0.6 for ferromagnetic hcp Co, 4.6 ± 0.6 for hcp Ti and 3.22 for fcc Al, in eV per atom.", "r²SCAN itself gives a cohesive energy of 5.04 eV per atom.", "Co₂TiAl was run with spin, in the magnetic order that it was relaxed in, and r²SCAN's orbitals give it up to 1.1 μB on an atom."], "on_the_method": {"uncertainty_of_the_calculation": {"formation energy": "0.05 eV per atom", "cohesive energy": "0.34 eV per atom"}}}, "run_times": {"this_calculation": ["Choice of k-meshes: 1 s on 4 vCPUs (Intel Xeon).", "VASP, r²SCAN ground state, 2 runs (8 atoms, spin-polarised): 2.3 min (2×2×2 k-mesh) and 27 min (3,888 k-points) on 16 vCPUs (AMD EPYC).", "VASP, RPA@r²SCAN total energy with its ground state (8 atoms, 2×2×2 k-mesh, 460 eV cutoff, all bands, 307 eV response cutoff, spin-polarised): 29 min on 32 vCPUs (Intel Xeon).", "VASP, EXX@r²SCAN energy with its ground state, 2 runs (8 atoms, 18 k-points, spin-polarised): 2.0 to 4.6 min each on 16 vCPUs (Intel Xeon).", "VASP, RPA@r²SCAN total energy at reduced cutoffs with its ground state (8 atoms, 2×2×2 k-mesh, 380 eV cutoff, bands to 220 eV, 150 eV response cutoff, spin-polarised): 6.2 min on 16 vCPUs (AMD EPYC).", "VASP, RPA@r²SCAN total energy at reduced cutoffs with its ground state, 2 runs (8 atoms, 380 eV cutoff, bands to 220 eV, 150 eV response cutoff, spin-polarised): 8.8 min (3×3×3 k-mesh) and 40 min (48 k-points) on 32 vCPUs (Intel Xeon).", "Together these used 53 vCPU-hours."]}}